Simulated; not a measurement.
{"formula": "FePO4", "space_group": "Pnma", "property": "band gap", "method": {"name": "HSE06, without phonons or spin–orbit coupling", "program": "dft", "known_error": "In our tests on 44 magnetic insulators of 3d metals, HSE06 missed the measured gap, mostly an edge of absorption, by 0.7 eV on average, and was usually too wide."}, "notes": ["Excitations within a partly filled d shell can absorb light far below this gap.", "Coordinates of k are in the reciprocal axes of the conventional cell.", "The remaining notes are on the crystal's structure and ground state.", "r²SCAN+U can choose the wrong magnetic order, or give one to a crystal that really has none."], "structure": {"cell": {"a": 9.852, "b": 5.815, "c": 4.807}, "sites": [["Fe", "4c", 0.2258, 0.25, 0.0437], ["P", "4c", 0.4055, 0.25, 0.5964], ["O", "4c", 0.0561, 0.25, 0.8407], ["O", "4c", 0.3811, 0.25, 0.2858], ["O", "8d", 0.1692, 0.5452, 0.2435]], "relaxed_in": "r²SCAN+U (U = 2.5 eV on Fe)", "starting_structure": "a measured one from the Crystallography Open Database"}, "values": {"band_gap_eV": 3.85, "gap_type": "indirect, but nearly direct", "valence_top_at": "zone-boundary point k = (0, 0.5, 0)", "conduction_bottom_at": "zone-boundary point k = (0, 0, 0.5)", "least_direct_gap_eV": 3.87, "least_direct_gap_at": "zone-boundary point k = (0, 0.5, 0)", "sizes_of_the_largest_moments_within_atomic_spheres_μB": {"Fe": 4.01}}, "measured": ["Measured: ordered moment 4.15 μB (for Fe, at 2 K, by neutron diffraction, on a powder)."], "ground_state": {"method": "r²SCAN+U", "program": "dft", "energy_above_hull_meV_per_atom": 0, "band_gap_eV": 2.75, "magnetic_order": "antiferromagnetic"}, "run_times": {"this_property": ["HSE06 single point (24 atoms, 32 k-points, spin-polarised): 50 s on 16 vCPUs (AMD EPYC)."]}}